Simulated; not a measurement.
{"formula": "BaCoPaO5", "space_group": "C2/c", "property": "orbital make-up of the electronic states", "method": {"name": "r²SCAN+U (U = 2.3 eV on Co), with Löwdin's projections of the states", "program": "our DFT code", "known_error": "In our tests on eleven compounds of Cr to Ni, VASP's U, which acts on other orbitals than our DFT code's, gave the d states 1 to 9 points more of the valence edge, in one made the lowest empty state another band's, and moved the d states' centre up by up to 0.4 eV and the anion's p down by up to 0.6 in the five where those were compared, while another choice of orbitals often changes a share by 10 to 60% of itself."}, "notes": ["Our DFT code projects the states on free atoms' orbitals, made orthogonal by Löwdin's method, and our own script averages over energy, so counts and shares are approximate.", "A shell's centre is the mean energy of the middle 80% of its filled states, over all its element's atoms, and its marks are the means around their 10% and 90% points. Its count includes its share of the bonds, so a formally empty shell has one too.", "What a shell has below the lowest energy that is counted, as in the 2s bands of N, O and F, is left out, so its count can be short.", "Energies are from the valence-band top, and states are counted down to −12 eV, or −17 for Ba 5p. A shell may have gaps between its marks, so its centre is a mean and needn't be a level. Weight in a distant band can pull a mark far out, and the centre too.", "The U lowers the filled states of the shell that it acts on and raises the empty ones, so these figures depend on its size.", "In reality the 5f states of Pa are much changed by spin–orbit coupling and by correlation, which are left out, so their figures are only a rough guide.", "The shares of the highest filled and the lowest empty state are means over any states that are degenerate with them. Those within 0.3 eV can differ, since a flatter band nearby can outweigh that state.", "The rest of the states lies in shells that aren't named, such as most elements' outer s, or in no orbital, as between the atoms. Most metals' empty p shells aren't projected on, so their neighbours' counts and shares take in part of that weight.", "The empty d shell of Ba is projected on for the shares, and not for the counts.", "The d shells of Ba and Pa are wide enough to take in part of the neighbours' states, so their weight in the filled states can be too high.", "These states are calculated without spin–orbit coupling, which would split Ba 5p.", "The remaining notes are on the crystal's structure and ground state.", "Few compounds of Pa have been made, so a missing competing phase is likelier than usual.", "In our tests on oxides, the gap in r²SCAN with a U missed measured ones by 0.5 eV on average, and was about as often too wide as too narrow.", "r²SCAN+U can choose the wrong magnetic order, or give one to a crystal that really has none."], "caution": "The crystal's structure or ground state is in some doubt; see the notes after the results.", "structure": {"cell": {"a": 7.189, "b": 10.002, "c": 7.959, "beta": 111.82}, "sites": [["Ba", "4e", 0, 0.3365, 0.25], ["Co", "4e", 0, 0.6835, 0.25], ["Pa", "4a", 0, 0, 0], ["O", "4e", 0, 0.0763, 0.25], ["O", "8f", 0.0908, 0.201, 0.6096], ["O", "8f", 0.1843, 0.4369, 0.9052]], "relaxed_in": "r²SCAN+U (U = 2.3 eV on Co)", "starting_structure": "a calculated one from the Alexandria database"}, "values": {"filled_shells": {"Ba 5p": {"electrons_per_atom": 5.9, "centre_eV": -10.69, "lower_mark_eV": -10.8, "upper_mark_eV": -9.6}, "Co 3d": {"electrons_per_atom": 6.8, "centre_eV": -4.41, "lower_mark_eV": -6.2, "upper_mark_eV": -0.8}, "Pa 6d": {"electrons_per_atom": 1.6, "centre_eV": -3.21, "lower_mark_eV": -5.1, "upper_mark_eV": -1.6}, "Pa 5f": {"electrons_per_atom": 1.5, "centre_eV": -1.96, "lower_mark_eV": -3.4, "upper_mark_eV": -0.7}, "O 2p": {"electrons_per_atom": 4.9, "centre_eV": -2.19, "lower_mark_eV": -4.1, "upper_mark_eV": -0.7}}, "shares_within_0.3_eV_of_the_valence_band_top_percent": {"O 2p": 57, "Co 3d": 32, "Pa 5f": 5, "Ba 5d": 1, "Pa 6d": 1, "the rest": 4}, "shares_within_0.3_eV_of_the_conduction_band_bottom_percent": {"Co 3d": 77, "O 2p": 15, "Pa 5f": 4, "Pa 6d": 2, "Ba 5d": 1, "the rest": 1}, "shares_of_the_highest_filled_state_percent": {"O 2p": 59, "Co 3d": 32, "Pa 5f": 3, "Ba 5d": 1, "Pa 6d": 1, "the rest": 4}, "shares_of_the_lowest_empty_state_percent": {"Co 3d": 78, "O 2p": 13, "Pa 5f": 5, "Pa 6d": 2, "Ba 5d": 1, "the rest": 1}}, "ground_state": {"method": "r²SCAN+U", "program": "our DFT code", "energy_above_hull_meV_per_atom": 92, "magnetic_order": "antiferromagnetic"}, "notes_on_the_results": {"notes": ["The highest energy at which Ba 5p holds most of the states is −10.49 eV, and the next band begins 4.20 eV above that.", "The remaining notes are on the crystal's structure and ground state.", "The electrons with a U may settle in several states, and this is the lowest that a search found in this cell."]}, "run_times": {"this_property": ["Our DFT code, r²SCAN+U single point with density of states, 2 runs (16 atoms, 100 k-points, 800-point k-mesh for the density of states, spin-polarised): 6.3 min each on 16 vCPUs (Intel Xeon).", "Of these, the runs added for the analysis of the shells (methods run: r²SCAN+U) used 1.7 vCPU-hours.", "Of these, the runs added for the analysis of the band edges (methods run: r²SCAN+U) used 1.7 vCPU-hours.", "A calculation may also rest on runs that weren't added for it."]}}